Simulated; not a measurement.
{"formula": "CsIrP4O12", "space_group": "P2_1", "property": "electric field gradients and quadrupole couplings", "method": {"name": "r²SCAN", "program": "dft", "known_error": "These runs use's own PAW data, which differ from the ground state's."}, "notes": ["The gradients are for atoms at rest. Vzz is the tensor's principal value of largest size. A coupling is the size of eQVzz/h, for the isotope's tabulated quadrupole moment Q (Stone, IAEA, INDC(NDS)-0833, 2021). A site's number counts its element's sites in the structure's order.", "Spin–orbit coupling is left out, which can move the gradients at and beside Ir. In our tests it moved some heavy elements' by next to nothing, and Bi's in Bi₂Se₃ by over half.", "The remaining notes are on the crystal's structure and ground state.", "In our tests on compounds of Rh, Ir, Pd, Pt or Au with oxygen or a halogen, the gap in r²SCAN was typically 30 to 50% narrower than HSE06's, which may itself be too wide.", "With spin–orbit coupling a gap in r²SCAN is usually too narrow, so it needn't be nearer the real one than the gap without."], "caution": "Some of these results are doubtful; see the notes after them.", "values": {"sites": {"Cs": {"Vzz_1e21_V_per_m2": -7.61, "asymmetry": 0.97, "isotope": "133Cs", "quadrupole_coupling_size_MHz": 0.631, "highest_NQR_line_MHz": 0.122}, "Ir": {"Vzz_1e21_V_per_m2": -4.03, "asymmetry": 0.17, "Vzz_axis": "towards a neighbouring O", "isotope": "191Ir", "quadrupole_coupling_size_MHz": 79.5, "highest_NQR_line_MHz": 39.9}, "P1": {"Vzz_1e21_V_per_m2": -9.14, "asymmetry": 0.56}, "P2": {"Vzz_1e21_V_per_m2": -9.79, "asymmetry": 0.4}, "P3": {"Vzz_1e21_V_per_m2": -5.96, "asymmetry": 0.9}, "P4": {"Vzz_1e21_V_per_m2": -6.49, "asymmetry": 0.57}, "O1": {"Vzz_1e21_V_per_m2": 11.3, "asymmetry": 0.51, "isotope": "17O", "quadrupole_coupling_size_MHz": 6.97, "highest_NQR_line_MHz": 2.0}, "O2": {"Vzz_1e21_V_per_m2": 10.4, "asymmetry": 0.84, "isotope": "17O", "quadrupole_coupling_size_MHz": 6.43, "highest_NQR_line_MHz": 1.75}, "O3": {"Vzz_1e21_V_per_m2": 6.9, "asymmetry": 0.19, "isotope": "17O", "quadrupole_coupling_size_MHz": 4.27, "highest_NQR_line_MHz": 1.27}, "O4": {"Vzz_1e21_V_per_m2": 10.3, "asymmetry": 0.58, "isotope": "17O", "quadrupole_coupling_size_MHz": 6.37, "highest_NQR_line_MHz": 1.81}, "O5": {"Vzz_1e21_V_per_m2": 10.4, "asymmetry": 0.58, "isotope": "17O", "quadrupole_coupling_size_MHz": 6.41, "highest_NQR_line_MHz": 1.82}, "O6": {"Vzz_1e21_V_per_m2": 10.8, "asymmetry": 0.48, "isotope": "17O", "quadrupole_coupling_size_MHz": 6.7, "highest_NQR_line_MHz": 1.93}, "O7": {"Vzz_1e21_V_per_m2": 11.0, "asymmetry": 0.42, "isotope": "17O", "quadrupole_coupling_size_MHz": 6.83, "highest_NQR_line_MHz": 1.98}, "O8": {"Vzz_1e21_V_per_m2": 7.26, "asymmetry": 0.16, "isotope": "17O", "quadrupole_coupling_size_MHz": 4.5, "highest_NQR_line_MHz": 1.34}, "O9": {"Vzz_1e21_V_per_m2": 13.3, "asymmetry": 0.29, "isotope": "17O", "quadrupole_coupling_size_MHz": 8.23, "highest_NQR_line_MHz": 2.43}, "O10": {"Vzz_1e21_V_per_m2": 14.5, "asymmetry": 0.16, "isotope": "17O", "quadrupole_coupling_size_MHz": 8.94, "highest_NQR_line_MHz": 2.67}, "O11": {"Vzz_1e21_V_per_m2": 12.8, "asymmetry": 0.56, "isotope": "17O", "quadrupole_coupling_size_MHz": 7.93, "highest_NQR_line_MHz": 2.26}, "O12": {"Vzz_1e21_V_per_m2": 13.7, "asymmetry": 0.29, "isotope": "17O", "quadrupole_coupling_size_MHz": 8.51, "highest_NQR_line_MHz": 2.51}}}, "structure": {"cell": {"a": 5.157, "b": 13.386, "c": 7.628, "beta": 101.01}, "sites": [["Cs", "2a", 0.0919, -0.0055, 0.3361], ["Ir", "2a", -0.0031, 0.2294, 0.9889], ["P", "2a", 0.2866, 0.3135, 0.3561], ["P", "2a", 0.3729, 0.6779, 0.3994], ["P", "2a", 0.4756, 0.8654, 0.943], ["P", "2a", 0.4707, 0.0931, 0.9279], ["O", "2a", 0.1299, 0.7206, 0.2822], ["O", "2a", 0.1345, 0.2266, 0.2588], ["O", "2a", 0.1569, 0.4084, 0.3797], ["O", "2a", 0.2011, 0.0989, 0.9748], ["O", "2a", 0.2093, 0.8598, 0.9947], ["O", "2a", 0.3045, 0.3129, 0.9327], ["O", "2a", 0.3132, 0.6501, 0.9546], ["O", "2a", 0.3519, 0.6159, 0.5538], ["O", "2a", 0.4368, 0.273, 0.5443], ["O", "2a", 0.4408, 0.4797, 0.0515], ["O", "2a", 0.4611, 0.8334, 0.7431], ["O", "2a", 0.4536, 0.1177, 0.7243]], "relaxed_in": "r²SCAN", "starting_structure": "a guess, made by putting other elements into another crystal's structure, and relaxing or resizing it with learned potentials"}, "ground_state": {"method": "r²SCAN", "program": "dft", "energy_above_hull_meV_per_atom": 0, "magnetic_order": "none"}, "notes_on_the_results": {"notes": ["By Löwdin's projections in the DFT code, Ir's d orbitals hold 7.27 electrons, and dxy + dx²−y² − (dxz + dyz)/2 − dz² is −0.01, with z along the axis of Vzz. These counts move charge from anions to cations, so they compare only between sites with like neighbours, and to about 0.03 electron. A positive imbalance makes Vzz more positive, but uneven p orbitals, which aren't counted, often outweigh it.", "The gradient at Ir is less sure than the known error says.", "Where the asymmetry is near 1, Vzz's sign and axis say little."]}, "run_times": {"this_property": ["r²SCAN single point with electric field gradients (36 atoms, 80 k-points): 2.1 min on 4 vCPUs (Intel Xeon).", "r²SCAN single point (36 atoms, 80 k-points): 96 s on 16 vCPUs (Intel Xeon).", "Together these used 34 vCPU-minutes."]}}